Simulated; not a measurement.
{"formula": "Ga3AsTe2Se", "space_group": "Cm", "property": "infrared spectrum", "method": {"name": "r²SCAN+rVV10, from the harmonic vibrations at Γ and the Born charges, with the response to a field in r²SCAN", "program": "dft", "known_error": "In our tests of r²SCAN on 200 measured infrared and Raman lines of 41 crystals, half of the frequencies were within 1.6% and nine in ten within 7%, soft ones worst, but no intensity was compared with a measurement."}, "notes": ["By symmetry, the optical modes are 12A′ + 6A″, seen in both Raman and infrared spectra.", "Only a few kinds of bond are examined in naming a mode's motion, so it may also stretch others.", "The lines are at their harmonic, transverse frequencies. Stability away from Γ wasn't calculated. Intensities are areas, averaged over directions and for a mole of the formula as it's written. A relative one has the largest as 100. Brackets give the direction of the field that is absorbed. Only the main shares of the kinetic energy are given.", "The values leave out spin–orbit coupling.", "The remaining notes are on the crystal's structure and ground state.", "Without spin–orbit coupling, a narrow gap in r²SCAN+rVV10 of a compound of Sb, Te, Hg or Tl can be too wide as well as too narrow."], "structure": {"cell": {"a": 13.361, "b": 4.065, "c": 7.073, "beta": 99.12}, "sites": [["Ga", "2a", 0, 0, 0], ["Ga", "2a", 0.2358, 0, 0.7912], ["Ga", "2a", 0.4863, 0, 0.527], ["As", "2a", 0.4242, 0, 0.8335], ["Te", "2a", 0.6836, 0, 0.5537], ["Te", "2a", 0.9103, 0, 0.3132], ["Se", "2a", 0.1775, 0, 0.0867]], "relaxed_in": "r²SCAN+rVV10", "starting_structure": "a calculated one, made by putting other elements into a structure from the Materials Project or the Crystallography Open Database and relaxing it with the learned potential PET-OMat"}, "values": {"infrared_active_lines": 18, "strongest_line_cm-1": 272, "its_intensity_km_per_mol": 268, "total_intensity_km_per_mol": 1246, "highest_polar_longitudinal_frequency_cm-1": 290, "lines": [{"frequency_cm-1": 44, "symmetry": "A″ (∥ b)", "relative_intensity": 3, "raman_active": true, "kinetic_energy": "Se 54%, Te 19%, Ga 19%"}, {"frequency_cm-1": 52, "symmetry": "A′ (⊥ b)", "relative_intensity": 0, "raman_active": true, "kinetic_energy": "Te 48%, Ga 32%"}, {"frequency_cm-1": 60, "symmetry": "A″ (∥ b)", "relative_intensity": 2, "raman_active": true, "kinetic_energy": "Te 41%, Se 33%, Ga 26%"}, {"frequency_cm-1": 67, "symmetry": "A″ (∥ b)", "relative_intensity": 0, "raman_active": true, "kinetic_energy": "Ga 50%, Te 25%, As 24%"}, {"frequency_cm-1": 83, "symmetry": "A′ (⊥ b)", "relative_intensity": 0, "raman_active": true, "kinetic_energy": "Ga 39%, Te 31%, Se 21%"}, {"frequency_cm-1": 97, "symmetry": "A′ (⊥ b)", "relative_intensity": 2, "raman_active": true, "kinetic_energy": "Te 64%, Ga 28%"}, {"frequency_cm-1": 136, "symmetry": "A′ (⊥ b)", "relative_intensity": 7, "raman_active": true, "kinetic_energy": "Te 38%, Se 35%, Ga 25%"}, {"frequency_cm-1": 158, "symmetry": "A′ (⊥ b)", "relative_intensity": 7, "raman_active": true, "kinetic_energy": "Te 56%, As 24%"}, {"frequency_cm-1": 172, "symmetry": "A″ (∥ b)", "relative_intensity": 46, "raman_active": true, "kinetic_energy": "Ga 63%, Te 37%"}, {"frequency_cm-1": 173, "symmetry": "A′ (⊥ b)", "relative_intensity": 25, "raman_active": true, "kinetic_energy": "Te 35%, Ga 34%, Se 19%"}, {"frequency_cm-1": 187, "symmetry": "A′ (⊥ b)", "relative_intensity": 31, "raman_active": true, "kinetic_energy": "Ga 75%"}, {"frequency_cm-1": 188, "symmetry": "A″ (∥ b)", "relative_intensity": 31, "raman_active": true, "kinetic_energy": "Ga 63%, Te 36%"}, {"frequency_cm-1": 221, "symmetry": "A′ (⊥ b)", "relative_intensity": 37, "raman_active": true, "kinetic_energy": "Ga 72%, Te 22%"}, {"frequency_cm-1": 232, "symmetry": "A′ (⊥ b)", "relative_intensity": 11, "raman_active": true, "kinetic_energy": "As 47%, Ga 43%", "motion": "stretches Ga–As"}, {"frequency_cm-1": 238, "symmetry": "A″ (∥ b)", "relative_intensity": 77, "raman_active": true, "kinetic_energy": "As 55%, Ga 45%", "motion": "stretches Ga–As"}, {"frequency_cm-1": 252, "symmetry": "A′ (⊥ b)", "relative_intensity": 36, "raman_active": true, "kinetic_energy": "Ga 48%, As 47%", "motion": "stretches Ga–As"}, {"frequency_cm-1": 272, "symmetry": "A′ (⊥ b)", "relative_intensity": 100, "raman_active": true, "kinetic_energy": "Ga 57%, Se 36%", "motion": "stretches Ga–Se"}, {"frequency_cm-1": 281, "symmetry": "A′ (⊥ b)", "relative_intensity": 48, "raman_active": true, "kinetic_energy": "Ga 66%, Se 26%", "motion": "stretches Ga–Se"}]}, "ground_state": {"method": "r²SCAN+rVV10", "program": "dft", "energy_above_hull_meV_per_atom": 17, "magnetic_order": "none"}, "notes_on_the_results": {"notes": ["The Born charges, as means over directions and each element's atoms, are 2.43 for Ga, −2.02 for As, −1.68 for Te and −1.91 for Se. A line's dipole needn't follow from the mean Born charges, since their principal values run from −2.53 to −0.54 for Te and from −3.01 to −0.88 for Se."]}, "run_times": {"this_property": ["r²SCAN+rVV10 finite-difference Γ-point phonons with their ground state (7 atoms, 128 k-points): 2.2 min on 16 vCPUs (Intel Xeon).", "r²SCAN DFPT permittivity and Born charges with their ground state (7 atoms, 128 k-points, 363-point k-mesh for the density and further k-points of its own for the field's response): 33 min on 4 vCPUs (AMD EPYC 7571).", "Together these used 2.8 vCPU-hours."]}}